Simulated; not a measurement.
{"formula": "C9H14EuN3O10S3", "space_group": "P-1", "property": "refractive index and optical absorption", "method": {"name": "r²SCAN+rVV10 by independent particles, moved to HSE06's gap, without excitons, local fields, phonons or spin–orbit coupling", "program": "dft", "known_error": "We have no test on magnets, and in our tests on 54 other crystals with direct gaps over 1.2 eV, it missed the refractive index measured below the gap by 3% on average."}, "notes": ["Spin–orbit coupling, which is left out, splits a partly filled f shell, and may change the gap and this spectrum markedly.", "The onsets share the error of HSE06's gap. We have no test on trivalent europium, whose empty 4f level may set the gap, and in our tests on three chalcogenides of divalent europium, whose gaps start from 4f levels, HSE06 was 1 to 1.5 eV narrower than the measured gap.", "Coordinates of k are in the reciprocal axes of the conventional cell.", "The remaining notes are on the crystal's structure and ground state.", "r²SCAN puts Eu's filled 4f levels too high, which narrows the gap of a compound of divalent Eu or closes it, and its volume can be 5% too small. It also binds trivalent Eu too weakly, by about 0.6 eV for each Eu atom beyond its usual error, in our test against measurement.", "Beside the open 4f shell of trivalent Ce, Eu or Yb, the gap in r²SCAN+rVV10 usually opens at the 4f levels, and was 4 to 8 times too narrow in our tests on five oxides.", "r²SCAN+rVV10 can choose the wrong magnetic order, or give one to a crystal that really has none."], "caution": "The crystal's structure or ground state is in some doubt; see the notes after the results.", "values": {"refractive_index_at_long_wavelengths": 1.77, "electronic_permittivity": 3.13, "refractive_index_at_589_nm": 2.01, "refractive_index_at_589_nm_by_polarisation": {"at 41° from b": 1.76, "at 36° from c": 1.98, "at 35° from a": 2.29}, "birefringence_at_long_wavelengths": 0.249, "birefringence_at_589_nm": 0.527, "abbe_number": null, "onset_of_direct_absorption_at_1_per_μm_eV": 2.13, "onset_above_band_gap_eV": 0.01, "onset_of_direct_absorption_at_10_per_μm_eV": 5.52, "direct_absorption_at_589_nm_per_μm": 0, "efficiency_of_an_ideal_solar_cell_0.5_μm_thick_by_direct_absorption_percent": 18.0}, "structure": {"cell": {"a": 8.22, "b": 8.927, "c": 11.537, "alpha": 99.3, "beta": 101.22, "gamma": 94.54}, "sites": [["N", "2i", 0.1099, 0.0525, 0.3215], ["N", "2i", 0.1163, 0.8862, 0.5865], ["N", "2i", 0.1277, 0.131, 0.7061], ["H", "2i", -0.0062, 0.41, 0.7205], ["H", "2i", 0.0003, 0.8101, 0.9849], ["H", "2i", 0.0735, 0.2425, 0.1502], ["H", "2i", 0.0884, 0.5232, 0.155], ["H", "2i", 0.2164, 0.7418, 0.4923], ["H", "2i", 0.2114, 0.0775, 0.0973], ["H", "2i", 0.2033, 0.8447, 0.8775], ["H", "2i", 0.3611, 0.2136, 0.4334], ["H", "2i", 0.373, -0.0103, 0.1058], ["H", "2i", 0.3519, 0.3206, 0.6755], ["H", "2i", 0.3441, 0.6484, 0.5493], ["H", "2i", 0.3511, 0.963, 0.8694], ["H", "2i", 0.4057, 0.4072, 0.5014], ["H", "2i", 0.439, 0.7053, 0.3316], ["Eu", "2i", 0.4861, 0.3286, 0.0912], ["C", "2i", -0.0106, 0.393, 0.8114], ["C", "2i", 0.0243, 0.9146, 0.2799], ["C", "2i", 0.0322, 0.1482, 0.3871], ["C", "2i", 0.1642, 0.4272, 0.8902], ["C", "2i", 0.1929, 0.0245, 0.6398], ["C", "2i", 0.3281, 0.3283, 0.4254], ["C", "2i", 0.3704, 0.3625, 0.3104], ["C", "2i", 0.4522, 0.2508, 0.6997], ["C", "2i", 0.4925, 0.2671, 0.8344], ["O", "2i", 0.0003, 0.8397, 0.9074], ["O", "2i", 0.2152, 0.344, 0.9641], ["O", "2i", 0.2435, 0.5463, 0.874], ["O", "2i", 0.2622, 0.3642, 0.2179], ["O", "2i", 0.287, 0.6635, 0.4702], ["O", "2i", 0.329, 0.0852, 0.0934], ["O", "2i", 0.316, 0.8544, 0.8602], ["O", "2i", 0.466, 0.5983, 0.106], ["O", "2i", 0.4842, 0.1558, 0.8881], ["O", "2i", 0.4747, 0.6184, 0.6902], ["S", "2i", 0.1171, 0.3369, 0.4431], ["S", "2i", 0.1266, 0.7881, 0.1951], ["S", "2i", 0.3953, 0.059, 0.6187]], "relaxed_in": "r²SCAN+rVV10", "starting_structure": "a measured one from the Crystallography Open Database"}, "ground_state": {"method": "r²SCAN+rVV10", "program": "dft", "energy_above_hull_meV_per_atom": 143, "magnetic_order": "ferromagnetic", "kind_of_order_is_decided_in_this_method": false}, "notes_on_the_results": {"notes": ["Every transition is moved up by 1.88 eV, which makes the least direct gap 2.13 eV, as in HSE06. That is also its band gap.", "The transition across r²SCAN+rVV10's least direct gap, at the zone-boundary point k = (0.5, 0.5, −0.5), is forbidden or nearly so: its Kane energy 2|p|²/m is under 0.01 eV. No transition at that point up to 3.0 eV higher has a mean Kane energy of 1 eV.", "The polarisations' onsets lie close together: their spread, from where one reaches 1 per μm to where all do, is 0.05 eV.", "Up to 9 eV, the mean ε₂, smoothed by 0.1 eV, has peaks of 1.2 at 2.4 eV, 0.33 at 3.1 eV, 5.3 at 6.0 eV and 2.8 at 8.8 eV.", "The mean index doesn't rise from 656 nm to 486, where it is 1.86 and 1.64, so it has no Abbe number.", "The mean indices, the absorption, its onsets and the efficiency are from n and k averaged over the three principal polarisations, whose permittivities are the eigenvalues of the complex tensor. The electronic permittivity is the mean of those eigenvalues in the static limit, and so needn't be the mean index squared.", "Sunlight (AM1.5G) offers 12.0 mA/cm² above the band gap of 2.13 eV, of which a film 500 nm thick on a mirror, with no reflection at its front, absorbs 10.7. With only the radiative loss of a perfect absorber with that gap, a film's efficiency would be 18.0%. That is as uncertain as the absorption near the edge.", "The shift exceeds the gap that it corrects, so the strength of the absorption near the edge is uncertain. Where that absorption is strong, the index is uncertain too, even at long wavelengths. In a magnet one shift for all transitions is crude, and those within an ion's own shell, which colour many such crystals, are missing. Local fields would lower the index and the absorption most for light polarised perpendicular to its chains. r²SCAN+rVV10 misplaces the f levels of Eu, so the transitions from or to them are unreliable.", "The remaining notes are on the crystal's structure and ground state.", "Its Eu has a moment of about 6 μB, which marks it as trivalent, or nearly so. The real trivalent ion has no moment in its ground state, since its orbital moment, which is left out here, cancels its spin. r²SCAN+rVV10 also puts its one empty majority-spin 4f level at or just above the Fermi level, which closes any real gap or makes it far too narrow.", "The magnetic order is undecided, since the lowest states are too close to rank with confidence."]}, "run_times": {"this_property": ["HSE06 single point with band energies (80 atoms, 12 k-points, bands at 7 k-points, spin-polarised): 12 min on 32 vCPUs (Intel Xeon).", "r²SCAN+rVV10 single point with independent-particle optics (80 atoms, 60 k-points, 385 bands, k·p interpolation between the k-points, spin-polarised): 3.1 min on 16 vCPUs (AMD EPYC).", "r²SCAN+rVV10 single point with independent-particle optics (80 atoms, 60 k-points, 1 k-point for the optics, 112 empty bands, spin-polarised): 7.5 min on 16 vCPUs (AMD EPYC).", "Together these used 9.5 vCPU-hours."]}}